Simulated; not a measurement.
{"title": "Selective deposition: MoO₂Cl₂ [dichlorodioxomolybdenum] on a layer of the inhibitor hexyne [3-hexyne] on amorphous TiO₂ with 4.1 OH per nm²", "layer": {"each_molecule_binds_by": "hexyne + H* → C₆H₁₁*", "molecules_in_the_full_cell": 4, "molecules_per_nm2": 2.7, "note": "The layer is taken as given here, whether or not it would form and last at a process's temperature."}, "notation": "A star marks what is bound to the surface, and an inhibitor's group is written as its formula in square brackets.", "series": [{"series": "Selective deposition: MoO₂Cl₂ [dichlorodioxomolybdenum] on a layer of hexyne [3-hexyne] on each surface", "what_changes": "the surface"}, {"series": "Selective deposition: each precursor on a layer of hexyne [3-hexyne] on amorphous TiO₂ with 4.1 OH per nm²", "what_changes": "the precursor"}, {"series": "Selective deposition: MoO₂Cl₂ [dichlorodioxomolybdenum] on a layer of each inhibitor on amorphous TiO₂ with 4.1 OH per nm²", "what_changes": "the inhibitor"}], "method": {"slab": "The slab is a free film of fixed area, which a learned potential quenched from the melt and r²SCAN+rVV10 relaxed. Its lower part is held, and its back is bare. r²SCAN+rVV10 chose the places of three split water molecules on top, and found none of the potential's annealed forms lower. Learned potentials proposed the layer's packing. For this record DFT relaxed all but the 47 held atoms of the slab's 181 (Ti₃₆C₂₄H₄₆O₇₅), in a periodic cell of 13.00 by 13.00 Å at 120° (1.46 nm²) that is 30 Å high. Those atoms and that height are the full layer's.", "dft": "Plane-wave PAW DFT in our DFT code, with a cutoff of 540 eV (around which the plane waves fade out), the Γ point alone, Gaussian smearing of 0.01 eV and a dipole correction. Each gas is one molecule in a box, at the same cutoff. Structures were converged on r²SCAN+rVV10's own forces, to 0.05 eV/Å, or at worst 0.1, unless a doubt says otherwise, by our optimiser, in which a learned potential only chooses the next point. Each energy is then a single point with a search for lower electronic states, magnetic ones included. The values in HSE06-D3(BJ), optB88-vdW and rev-vdW-DF2 are such single points on r²SCAN+rVV10's structures, and not those methods' own minima or saddles. VASP 6.6.1 repeated r²SCAN+rVV10's single points, with its own PAW datasets and a cutoff of 600 eV.", "search": "The structures were proposed by the potential PET-MAD (PET-MAD-S 1.6, learned from r²SCAN without spin), with D3(BJ) added. For binding, the whole precursor was dropped on the layer from up to 32 starts, and the lowest were briefly annealed with the layer. A reaction's own start counts as bound too, unless the potential's way in to it has a hump that would hinder it. A lower start behind such a hump is noted, or listed as a reaction if it binds by over 1.8 eV. Each search's energies count from the lowest, in DFT, of a few forms of the layer alone, among them any lower one that it had itself made. These reactions were searched, unless a note says otherwise: the sort that is fastest on the clean face and up to two others, at the roomiest places that the layer leaves, and the likeliest of a few sorts of attack on the inhibitor. For each, the precursor was lowered into the layer from up to 32 starts, held with its bonds half made, and annealed. The lowest structures were climbed to saddles, or scanned along those bonds. Where the top was low, the precursor was also drawn back out by stages, to look for a higher point on its way in. DFT then converged the best path's top and its products, but didn't follow the path between them. A saddle has a negative curvature in DFT along the reacting bonds, and may have soft unstable motions besides. Where none was reached, the top is a structure that springs held, without the springs' energy, which can lie above or below the true saddle. Where the way in has a top too, the values are for the one whose free energy at 500 K is estimated to be higher, and each rate takes whichever is higher by its own method and temperature. A second learned potential also annealed some of the best structures, and its structure is used where DFT found that clearly lower. A lower pose or path, or another reaction altogether, may exist.", "warnings": "The optimiser's points go through the program's interface for dynamics, which can warn of a trajectory's energy whenever the search jumps to an unrelated structure. A real change of electronic state at a given structure shows against its single point, and is then listed as a doubt.", "states": "All of these are r²SCAN+rVV10's, unless a key names another method. An atom's number is its place in the cell, and a bonded neighbour is any atom within about 1.3 times the sum of the covalent radii, which at a saddle can be a mere contact. Energies count from the surface before the step, with any arriving gas far away. Atoms' moments are Hirshfeld's. A slab's gap and edges are those of the whole thin slab at its k-points, surface states and underside included, so they aren't the material's own. The dipole is the whole cell's, and is positive where its positive end is on top. The room above a site is the mean distance to the inhibitors' nearest heavy atom from points 1.5, 3 and 4.5 Å above it, each counted up to 6 Å. Positions are those of the precursor and the atoms that hold it, with the vacuum along +z.", "rates": "Rates are by transition-state theory, from each named method's energies on r²SCAN+rVV10's structures, with a value for each temperature. The spread is the range of the methods' logarithms. rev-vdW-DF2 and optB88-vdW are close kin, so their agreement shows little. Gases are ideal, with their translation, rigid rotation, symmetry number and spin. Calculated vibrations are r²SCAN+rVV10's harmonic ones, of the whole molecule and of the surface's light atoms that it engages. A small imaginary one counts as real, and any under 50 cm⁻¹ is raised to that. Vibrations from the clean face are r²SCAN+rVV10's harmonic ones for the same sort of state without the inhibitor, so they leave out any entropy that crowding takes. Estimated vibrations come from a rule of ours, which turns a gas's rigid motions into soft vibrations and is fitted to calculated ones, so their prefactors are only typical ones. On 919 calculated states, most of them outside that fit, it misses the free energy's thermal part by 12% on average (about 13-fold in a rate at 280 °C), and by far more with bulky ligands, so it's shifted to match a like calculated state where there is one. Every site is taken to cover 0.2 nm², to match the calculated one, to ignore its neighbours and to trap each molecule that strikes it while it's empty. Desorption follows from that by detailed balance. “At once” marks a constant over kT/h, about 10¹³ s⁻¹, where this theory fails and no spread is given. A reaction's rate is how fast an unreacted site is converted for good, if that were its only reaction. A product can fall back until its by-product leaves, or until a further step uses it up, which is assumed to take a second. Only the time that a site spends unreacted is counted, so a rate can exceed that step's. A reaction with no barrier, whose product lies below the bound molecule, is taken straight from the gas, with no wait as that molecule, so its rate is an upper limit. The rate includes the wait for a molecule, so it can't exceed the collisions, and methods that all reach that limit may still differ on the barrier. Tunnelling, other conformers and a weakly bound molecule's free gliding are left out, so the spread isn't the whole error. These are single steps on an ideal face, and not rates of growth."}, "known_errors": ["This method's transition states missed our check against measurements: r²SCAN+rVV10 put 18 of 19, mostly of small molecules on silicon and metals, lower against the gas than experiments do, and was off by 0.38 eV on average (76% of their mean size, or 3.7 decades in a rate at 250 °C), and rev-vdW-DF2 by 0.30 eV (59%). A second check judged r²SCAN+rVV10's mean errors by pass marks that we fixed beforehand. Its measurements are mostly of small molecules, and its desorptions mostly of weakly bound ones, near 200 K. The 55 free-energy barriers to desorption from metals were 22% off, mostly too high, which passes, but is no better than guessing one value for all (rev-vdW-DF2 was 30% off, mostly too low, and misses). Without Au and Ag r²SCAN+rVV10's error is 32%, which would miss. The 31 on bare oxides and graphite were 18% off, which passes (rev-vdW-DF2 was 29% off, and misses). The 20 prefactors of desorption were 1.5 decades off, mostly too high, which only just passes, but is no better than guessing one value for all. The 16 free-energy barriers to a first reaction on metals were 26% off, mostly too low, which misses (rev-vdW-DF2 was 26% off, mostly too low, and misses). The 14 free-energy barriers to a layer's decomposition on metals were 51% off, mostly too high, which misses, and is no better than guessing one value for all (rev-vdW-DF2 was 50% off, and misses). The worst was four times too high, in a perfect layer that left its fragments no free site, and 3 more layers gave no value. The 10 chances that a precursor reacts at a collision were 4.2 decades off, too high in 8, which misses, and is no better than guessing one value for all (rev-vdW-DF2 was 4.0 decades off, too high in 8, and misses). About half of those references are our estimates from the dose that saturates a face, whereas the calculation is for its best site. The 12 chances that H₂ or CH₄ reacts at a collision with a metal were 1.6 decades off, too high in 12, which passes (rev-vdW-DF2 was 1.0 decades off, too high in 10, and passes). The 43 full layers' densities were 27% off, which misses. On metals the outcome was right for 42 of 43 molecules that react on heating, and 18 of 27 that leave whole, which misses. Another 5 of its slowest cases hadn't ended. No rate was checked for a precursor of Mo, Ru or Hf, on a native oxide, or for any precursor on a layer.", "The layer is one packing in a small periodic cell, on an ideal slab, and a missing molecule repeats in every cell. A real layer has a range of gaps, and boundaries and dirt, and can spread aside to make room. A co-reactant can also change it, as by hydrolysing a silane's remaining ligands. So these numbers don't say whether a real film grows. No barrier in a layer has been checked against a measurement.", "Forty cases on layers were searched again, from another seed and with twice the effort. In r²SCAN+rVV10, 76 bound states moved by 0.06 eV on average (5% of the binding), and three were lower by 0.2 to 0.9 eV. 126 reactions' tops moved by 0.15 eV (13% of their mean distance from the gas's level): 12 were lower by 0.2 to 1.3 eV, and 14 higher by 0.2 to 1.0. So the fastest rate at 250 °C moved over a hundredfold on 17 of 75 faces. Both searches share their potentials and their rules for sites, and can miss the same path.", "Outside the rates, energies are electronic ones, extrapolated to no smearing, with no zero-point, thermal or entropy terms and no spin–orbit coupling. They hold for this slab and coverage, and the slab's size wasn't varied for this case.", "These are calculated steps on ideal slabs, and no forecast of whether or where a film grows, even where the methods agree. A rule that we built on such steps called 22 of 50 published cases of selective deposition rightly (44%), where always saying “no selectivity” gets 25."], "on_the_full_layer": {"the_layer_alone": {"room_above_the_roomiest_site_Å": 3.0, "gap_eV": {"r²SCAN+rVV10": 1.36, "HSE06-D3(BJ)": 2.24}, "band_edges_from_the_vacuum_eV": {"r²SCAN+rVV10": {"highest_filled": -5.01, "lowest_empty": -3.65}, "HSE06-D3(BJ)": {"highest_filled": -5.49, "lowest_empty": -3.25}}, "dipole_e_Å": 1.08}, "binding": {"value": {"quantity": "adsorption energy of the whole precursor, which is negative where it binds", "eV": {"r²SCAN+rVV10": -0.75, "HSE06-D3(BJ)": -0.8, "optB88-vdW": -0.69, "rev-vdW-DF2": -0.54, "r²SCAN+rVV10 in VASP": -0.75}, "agreement": "The slab's 4 methods with dispersion agree on the sign, and span 0.26 eV, or 35% of r²SCAN+rVV10's value."}, "held_by": "bonding of its Mo to an inhibitor's C and bonding of its Cl to the face's Ti", "shortest_distances_Å": {"its Cl to the face's Ti": 2.82, "its Mo to an inhibitor's C": 2.34}, "height_of_its_Mo_above_the_undisturbed_layer's_highest_heavy_atom_Å": -0.6, "bader_charge_of_the_bound_molecule_e": -0.37}, "reactions": [{"sort": "exchange of its Cl with the face's O–H", "equation": "O–H* + MoO₂Cl₂ → O–MoO₂Cl* + HCl"}, {"sort": "an attack across the C–O bond that anchors the inhibitor", "equation": "O–[C₆H₁₁]* + MoO₂Cl₂ → O–MoOCl₂(O[C₆H₁₁])*", "outcome": "DFT converged a saddle. On the way in between the inhibitors, the potential found no hump that lay above both its own top of the reaction and a level 1.1 eV under the gas.", "doubts": ["Some of these results are doubtful; see the notes after them."], "values": [{"quantity": "energy of the saddle, from the layer and the gas apart", "eV": {"r²SCAN+rVV10": 0.24, "HSE06-D3(BJ)": 0.26, "optB88-vdW": 0.3, "rev-vdW-DF2": 0.44, "r²SCAN+rVV10 in VASP": 0.23}, "agreement": "The slab's 4 methods with dispersion agree on the sign, and span 0.20 eV, or 83% of r²SCAN+rVV10's value."}, {"quantity": "barrier, from the bound precursor to the saddle", "eV": {"r²SCAN+rVV10": 0.99, "HSE06-D3(BJ)": 1.07, "optB88-vdW": 0.99, "rev-vdW-DF2": 0.97, "r²SCAN+rVV10 in VASP": 0.98}, "agreement": "The slab's 4 methods with dispersion span 0.10 eV, or 10% of r²SCAN+rVV10's value."}, {"quantity": "reaction energy with all the products on the surface, from the layer and the gas apart", "eV": {"r²SCAN+rVV10": -0.59, "HSE06-D3(BJ)": -0.62, "optB88-vdW": -0.57, "rev-vdW-DF2": -0.39, "r²SCAN+rVV10 in VASP": -0.59}, "agreement": "The slab's 4 methods with dispersion agree on the sign, and span 0.23 eV, or 39% of r²SCAN+rVV10's value."}], "states": [{"state": "the reaction's top", "energy_eV": 0.24, "lengths_Å": {"C118–O183": 1.33, "Mo182–O112": 2.08, "C118–O112": 1.72}, "height_of_its_Mo_above_the_undisturbed_layer's_highest_heavy_atom_Å": -1.7, "bonded_neighbours_Å": {"O112": "C118 1.72, Ti100 1.88, Mo182 2.08", "C118": "O183 1.33, O112 1.72, C117 1.48, C119 1.49, Mo182 2.40", "Mo182": "O184 1.67, O112 2.08, O183 2.11, C117 2.20, C118 2.40, Cl185 2.29, Cl186 2.36", "O183": "C118 1.33, Mo182 2.11"}, "bader_charges_e": {"O112": -1.05, "C118": 0.86, "Mo182": 2.31, "O183": -1.12}, "gap_eV": {"r²SCAN+rVV10": 1.33, "HSE06-D3(BJ)": 2.2}, "dipole_e_Å": 0.71}, {"state": "the products on the surface", "energy_eV": -0.59, "lengths_Å": {"C118–O183": 1.37, "Mo182–O112": 1.82, "C118–O112": 3.26}, "height_of_its_Mo_above_the_undisturbed_layer's_highest_heavy_atom_Å": -1.9, "bonded_neighbours_Å": {"O112": "Mo182 1.82, Ti100 1.92", "C118": "C117 1.34, C119 1.50, O183 1.37", "Mo182": "O184 1.67, O112 1.82, O183 1.86, Cl185 2.28, Cl186 2.49", "O183": "C118 1.37, Mo182 1.86"}, "bader_charges_e": {"O112": -1.03, "C118": 0.46, "Mo182": 2.58, "O183": -1.09}, "gap_eV": {"r²SCAN+rVV10": 0.64, "HSE06-D3(BJ)": 1.3}, "dipole_e_Å": 0.97}], "notes_on_the_results": {"doubts": ["Its saddle wasn't followed down to the reactants and the products."]}}], "not_searched": ["The clean face's reaction O–H* + MoO₂Cl₂ → O–MoOCl₂(OH)* wasn't searched here.", "The clean face's reaction MoO₂Cl₂ → MoO₂Cl* + Cl* wasn't searched here."], "rates": {"celsius": [250, 400, 550], "gas_pressure_Pa": 10, "log10_collisions_with_a_site_per_second": [4.2, 4.2, 4.1], "the_whole_molecule": {"vibrations": "estimated", "entropy_of_adsorption_J_per_mol_K_at_400_C_and_1_bar": -181, "desorption": {"log10_prefactor_per_second_at_400_C": 17.4, "arrhenius_activation_energy_eV_at_400_C": {"r²SCAN+rVV10": 0.74, "optB88-vdW": 0.67, "HSE06-D3(BJ)": 0.79}, "log10_rate_constant_per_second": {"r²SCAN+rVV10": [10.2, 11.8, 12.8], "rev-vdW-DF2": [12.3, "at once", "at once"], "optB88-vdW": [10.8, 12.3, 13.2], "HSE06-D3(BJ)": [9.7, 11.4, 12.5], "spread": [2.6, null, null]}}, "log10_share_of_sites_taken_if_it_did_not_react": {"r²SCAN+rVV10": [-6.0, -7.7, -8.7], "rev-vdW-DF2": [-8.1, -9.3, -10.0], "optB88-vdW": [-6.6, -8.2, -9.1], "HSE06-D3(BJ)": [-5.5, -7.3, -8.4], "spread": [2.6, 2.0, 1.6]}}, "reactions": [{"equation": "O–H* + MoO₂Cl₂ → O–MoO₂Cl* + HCl"}, {"equation": "O–[C₆H₁₁]* + MoO₂Cl₂ → O–MoOCl₂(O[C₆H₁₁])*, where the inhibitor's group is in square brackets", "note": "By r²SCAN+rVV10 at 250 °C its product mostly falls back, so its rate rests on the assumed further step, and would be higher if that is quicker.", "vibrations": "estimated", "over_its_transition_state_from_the_bound_molecule": {"log10_prefactor_per_second_at_400_C": 13.2, "log10_rate_constant_per_second": {"r²SCAN+rVV10": [3.1, 5.4, 6.8], "rev-vdW-DF2": [3.3, 5.5, 6.9], "optB88-vdW": [3.2, 5.4, 6.8], "HSE06-D3(BJ)": [2.4, 4.8, 6.3], "spread": [0.9, 0.7, 0.6]}}, "log10_rate_per_site_per_second_if_it_were_the_only_reaction": {"r²SCAN+rVV10": [-7.6, -8.9, -9.7], "rev-vdW-DF2": [-9.5, -10.4, -10.9], "optB88-vdW": [-7.7, -9.0, -9.8], "HSE06-D3(BJ)": [-7.3, -8.7, -9.5], "spread": [2.2, 1.7, 1.4]}}]}}, "on_the_layer_with_one_molecule_missing": {"the_layer_alone": {"room_above_the_roomiest_site_Å": 4.0, "gap_eV": {"r²SCAN+rVV10": 1.26, "HSE06-D3(BJ)": 2.14}, "band_edges_from_the_vacuum_eV": {"r²SCAN+rVV10": {"highest_filled": -5.28, "lowest_empty": -4.03}, "HSE06-D3(BJ)": {"highest_filled": -5.77, "lowest_empty": -3.64}}, "dipole_e_Å": 0.76}, "binding": {"value": {"quantity": "adsorption energy of the whole precursor, which is negative where it binds", "eV": {"r²SCAN+rVV10": -1.03, "HSE06-D3(BJ)": -1.03, "optB88-vdW": -0.99, "rev-vdW-DF2": -0.73, "r²SCAN+rVV10 in VASP": -1.04}, "agreement": "The slab's 4 methods with dispersion agree on the sign, and span 0.30 eV, or 29% of r²SCAN+rVV10's value."}, "held_by": "bonding of its O to the face's Ti and bonding of its Mo to the face's O", "shortest_distances_Å": {"its Mo to the face's O": 2.18, "its O to the face's Ti": 2.07}, "height_of_its_Mo_above_the_undisturbed_layer's_highest_heavy_atom_Å": -1.6, "bader_charge_of_the_bound_molecule_e": -0.1, "changes_among_the_surface's_own_bonds": "Ti67–O92 formed, and Ti28–O110 parted"}, "reactions": [{"sort": "exchange of its Cl with the face's O–H", "equation": "O–H* + MoO₂Cl₂ → O–MoO₂Cl* + HCl"}, {"sort": "an attack across the C–O bond that anchors the inhibitor", "equation": "O–[C₆H₁₁]* + MoO₂Cl₂ → O–MoOCl₂(O[C₆H₁₁])*", "outcome": "DFT converged a saddle, which in the learned potential leads from the whole precursor to the products. On the way in between the inhibitors, the potential found no hump that lay above both its own top of the reaction and a level 1.1 eV under the gas.", "values": [{"quantity": "energy of the saddle, from the layer and the gas apart", "eV": {"r²SCAN+rVV10": 0.55, "HSE06-D3(BJ)": 0.51, "optB88-vdW": 0.62, "rev-vdW-DF2": 0.86, "r²SCAN+rVV10 in VASP": 0.54}, "agreement": "The slab's 4 methods with dispersion agree on the sign, and span 0.35 eV, or 64% of r²SCAN+rVV10's value."}, {"quantity": "barrier, from the bound precursor to the saddle", "eV": {"r²SCAN+rVV10": 1.58, "HSE06-D3(BJ)": 1.54, "optB88-vdW": 1.61, "rev-vdW-DF2": 1.59, "r²SCAN+rVV10 in VASP": 1.58}, "agreement": "The slab's 4 methods with dispersion span 0.07 eV, or 4% of r²SCAN+rVV10's value."}, {"quantity": "reaction energy with all the products on the surface, from the layer and the gas apart", "eV": {"r²SCAN+rVV10": -1.14, "HSE06-D3(BJ)": -1.13, "optB88-vdW": -1.15, "rev-vdW-DF2": -0.87, "r²SCAN+rVV10 in VASP": -1.14}, "agreement": "The slab's 4 methods with dispersion agree on the sign, and span 0.28 eV, or 25% of r²SCAN+rVV10's value."}], "notes": ["In rev-vdW-DF2 the atoms' moments differ much from r²SCAN+rVV10's in the reaction's top."], "states": [{"state": "the reaction's top", "energy_eV": 0.55, "lengths_Å": {"C119–O167": 1.8, "Mo166–O113": 2.16, "C119–O113": 1.42}, "height_of_its_Mo_above_the_undisturbed_layer's_highest_heavy_atom_Å": -1.3, "bonded_neighbours_Å": {"O113": "C119 1.42, Ti100 2.03, Mo166 2.16", "C119": "C118 1.41, C120 1.50, O113 1.42", "Mo166": "O168 1.67, O167 1.81, O113 2.16, Cl169 2.31, Cl170 2.41", "O167": "Mo166 1.81"}, "bader_charges_e": {"O113": -1.21, "C119": 0.6, "Mo166": 2.35, "O167": -0.83}, "moments_muB": {"cell": 0.0, "Mo166": 0.59, "C118": -0.41, "O167": -0.14}, "gap_eV": {"r²SCAN+rVV10": 0.58, "HSE06-D3(BJ)": 1.62}, "dipole_e_Å": 0.02}, {"state": "the products on the surface", "energy_eV": -1.14, "lengths_Å": {"C119–O167": 1.34, "Mo166–O113": 1.86, "C119–O113": 2.93}, "height_of_its_Mo_above_the_undisturbed_layer's_highest_heavy_atom_Å": -1.8, "bonded_neighbours_Å": {"O113": "Ti100 1.85, Mo166 1.86", "C119": "O167 1.34, C118 1.35, C120 1.50", "Mo166": "O168 1.67, O113 1.86, O167 1.87, Cl169 2.30, Cl170 2.39", "O167": "C119 1.34, Mo166 1.87"}, "bader_charges_e": {"O113": -1.07, "C119": 0.54, "Mo166": 2.56, "O167": -1.12}, "gap_eV": {"r²SCAN+rVV10": 0.79, "HSE06-D3(BJ)": 1.43}, "dipole_e_Å": 0.51}]}, {"sort": "the reaction of a pose as DFT relaxed it", "equation": "MoO₂Cl₂ → its products* (Mo–Cl parted)", "outcome": "A pose that the learned potential had reached from the gas, with springs keeping the precursor whole, reacted as DFT relaxed it. No barrier before that pose was searched for.", "values": [{"quantity": "reaction energy with all the products on the surface, from the layer and the gas apart", "eV": {"r²SCAN+rVV10": -1.42, "HSE06-D3(BJ)": -1.57, "optB88-vdW": -1.32, "rev-vdW-DF2": -1.12, "r²SCAN+rVV10 in VASP": -1.42}, "agreement": "The slab's 4 methods with dispersion agree on the sign, and span 0.45 eV, or 32% of r²SCAN+rVV10's value."}], "states": [{"state": "the products on the surface", "energy_eV": -1.42, "height_of_its_Mo_above_the_undisturbed_layer's_highest_heavy_atom_Å": -2.7, "bonded_neighbours_Å": {"Mo166": "O168 1.68, O167 1.68, O71 2.02, O113 2.54, Cl170 2.30, Cl169 2.71"}, "bader_charges_e": {"Mo166": 2.58}, "gap_eV": {"r²SCAN+rVV10": 1.06, "HSE06-D3(BJ)": 1.92}, "dipole_e_Å": 0.49}]}], "not_searched": ["The clean face's reaction O–H* + MoO₂Cl₂ → O–MoOCl₂(OH)* wasn't searched here.", "The clean face's reaction MoO₂Cl₂ → MoO₂Cl* + Cl* wasn't searched here."], "rates": {"celsius": [250, 400, 550], "gas_pressure_Pa": 10, "log10_collisions_with_a_site_per_second": [4.2, 4.2, 4.1], "the_whole_molecule": {"vibrations": "estimated", "entropy_of_adsorption_J_per_mol_K_at_400_C_and_1_bar": -184, "desorption": {"log10_prefactor_per_second_at_400_C": 17.6, "arrhenius_activation_energy_eV_at_400_C": {"r²SCAN+rVV10": 1.02, "rev-vdW-DF2": 0.72, "optB88-vdW": 0.98, "HSE06-D3(BJ)": 1.02}, "log10_rate_constant_per_second": {"r²SCAN+rVV10": [7.7, 9.9, 11.3], "rev-vdW-DF2": [10.6, 12.1, 13.1], "optB88-vdW": [8.1, 10.2, 11.6], "HSE06-D3(BJ)": [7.7, 9.9, 11.3], "spread": [2.9, 2.2, 1.8]}}, "log10_share_of_sites_taken_if_it_did_not_react": {"r²SCAN+rVV10": [-3.5, -5.7, -7.2], "rev-vdW-DF2": [-6.3, -8.0, -9.0], "optB88-vdW": [-3.9, -6.1, -7.4], "HSE06-D3(BJ)": [-3.5, -5.8, -7.2], "spread": [2.8, 2.3, 1.8]}}, "reactions": [{"equation": "O–H* + MoO₂Cl₂ → O–MoO₂Cl* + HCl"}, {"equation": "O–[C₆H₁₁]* + MoO₂Cl₂ → O–MoOCl₂(O[C₆H₁₁])*, where the inhibitor's group is in square brackets", "note": "By r²SCAN+rVV10 at 550 °C its product mostly falls back, so its rate rests on the assumed further step, and would be higher if that is quicker.", "vibrations": "estimated", "over_its_transition_state_from_the_bound_molecule": {"log10_prefactor_per_second_at_400_C": 13.2, "log10_rate_constant_per_second": {"r²SCAN+rVV10": [-2.6, 0.9, 3.2], "rev-vdW-DF2": [-2.7, 0.9, 3.1], "optB88-vdW": [-2.8, 0.8, 3.0], "HSE06-D3(BJ)": [-2.2, 1.3, 3.4], "spread": [0.6, 0.5, 0.4]}}, "log10_rate_per_site_per_second_if_it_were_the_only_reaction": {"r²SCAN+rVV10": [-6.1, -5.2, -6.5], "rev-vdW-DF2": [-9.0, -7.4, -8.2], "optB88-vdW": [-6.7, -5.5, -6.5], "HSE06-D3(BJ)": [-5.7, -5.1, -6.6], "spread": [3.3, 2.3, 1.7]}}, {"equation": "MoO₂Cl₂ → its products* (Mo–Cl parted)", "note": "No barrier was found on the path to its product. By r²SCAN+rVV10 at 250 °C its product mostly falls back, so its rate rests on the assumed further step, and would be higher if that is quicker.", "vibrations": "estimated", "log10_rate_per_site_per_second_if_it_were_the_only_reaction": {"r²SCAN+rVV10": [0.2, -2.9, -4.8], "rev-vdW-DF2": [-2.6, -5.1, -6.6], "optB88-vdW": [-0.7, -3.6, -5.4], "HSE06-D3(BJ)": [1.7, -1.7, -3.9], "spread": [4.3, 3.4, 2.7]}}]}}, "notes_on_the_results": {"doubts": ["This is one patch of 1.5 nm² of one glass, whose sites differ from each other and from other patches'. It has a hollow about 5 Å deep. In r²SCAN+rVV10 its three water molecules gain 1.35, 1.05 and 0.44 eV in turn, so the last is too weakly bound to stay even in moist air, and the second would probably desorb in a hot, dry reactor."]}, "run_times": ["annealing of the layer with the learned potential PET-MAD and D3(BJ), 2 runs (165 to 181 atoms): 851 to 1,028 s each on 16 vCPUs (AMD EPYC).", "search for the precursor's poses on the layer with the learned potential PET-MAD and D3(BJ), 2 runs (170 to 186 atoms): 669 to 886 s each on 16 vCPUs (AMD EPYC).", "search for the precursor's reaction in the layer with the learned potential PET-MAD and D3(BJ), 4 runs (170 to 186 atoms): 1,891 to 3,581 s each on 16 vCPUs (AMD EPYC).", "r²SCAN+rVV10 relaxation of a molecule in our DFT code, with the learned potential PET-MAD choosing the steps, 2 runs (2 to 5 atoms): 15 to 22 s each on 8 vCPUs (AMD EPYC).", "r²SCAN+rVV10 single point of a molecule in our DFT code, with a search for lower electronic states, 2 runs (2 to 5 atoms): 16 to 33 s each on 8 vCPUs (AMD EPYC).", "r²SCAN+rVV10 relaxation in our DFT code, with the learned potential PET-MAD choosing the steps, 25 runs (165 to 186 atoms): 24 to 395 s each on 16 vCPUs (AMD EPYC, Intel Xeon).", "anneals by molecular dynamics, and relaxations with a learned potential, and not DFT, 8 runs (170 to 186 atoms): 50 to 219 s each on one shared H100.", "r²SCAN+rVV10 single point in our DFT code, with a search for lower electronic states, 16 runs (165 to 186 atoms): 201 to 888 s each on 16 vCPUs (AMD EPYC, Intel Xeon).", "r²SCAN+rVV10 search for a saddle in our DFT code, with the learned potential PET-MAD choosing the steps, 9 runs (170 to 186 atoms): 77 to 1,820 s each on 16 vCPUs (AMD EPYC, Intel Xeon).", "rev-vdW-DF2 single point in our DFT code, with a search for lower electronic states, 2 runs (165 to 181 atoms): 97 to 163 s each on 16 vCPUs (AMD EPYC, Intel Xeon).", "optB88-vdW single point in our DFT code, with a search for lower electronic states, 2 runs (165 to 181 atoms): 77 to 225 s each on 16 vCPUs (AMD EPYC, Intel Xeon).", "HSE06-D3(BJ) single point in our DFT code, with a search for lower electronic states (181 atoms): 29 s on one H100.", "rev-vdW-DF2 single point of a molecule in our DFT code, with a search for lower electronic states, 2 runs (2 to 5 atoms): 15 to 16 s each on 8 vCPUs (AMD EPYC).", "optB88-vdW single point of a molecule in our DFT code, with a search for lower electronic states, 2 runs (2 to 5 atoms): 11 to 15 s each on 8 vCPUs (AMD EPYC).", "HSE06-D3(BJ) single point of a molecule in our DFT code, with a search for lower electronic states, 2 runs (2 to 5 atoms): 14 to 23 s each on 8 vCPUs (AMD EPYC).", "rev-vdW-DF2 single points on 6 structures in our DFT code, with a search for lower electronic states (186 atoms): 1,075 s on 16 vCPUs (Intel Xeon).", "optB88-vdW single points on 6 structures in our DFT code, with a search for lower electronic states (186 atoms): 438 s on 16 vCPUs (AMD EPYC).", "HSE06-D3(BJ) single points on 6 structures in our DFT code, with a search for lower electronic states (186 atoms): 5,330 s on 16 vCPUs (Intel Xeon).", "r²SCAN+rVV10 force constants by finite differences in our DFT code, 4 runs (165 to 186 atoms): 298 to 2,306 s each on 16 vCPUs (AMD EPYC, Intel Xeon).", "r²SCAN+rVV10 force constants by finite differences in our DFT code (5 atoms): 143 s on 8 vCPUs (AMD EPYC).", "HSE06-D3(BJ) single point in our DFT code, with a search for lower electronic states (165 atoms): 459 s on 16 vCPUs (AMD EPYC).", "rev-vdW-DF2 single points on 7 structures in our DFT code, with a search for lower electronic states (170 atoms): 1,125 s on 16 vCPUs (Intel Xeon).", "optB88-vdW single points on 7 structures in our DFT code, with a search for lower electronic states (170 atoms): 1,701 s on 16 vCPUs (Intel Xeon).", "HSE06-D3(BJ) single points on 7 structures in our DFT code, with a search for lower electronic states (170 atoms): 3,500 s on 16 vCPUs (AMD EPYC)."]}